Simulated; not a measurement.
{"formula": "InSiTe3", "space_group": "P-31m", "property": "point defect", "of": {"defect": "Br on Te's site"}, "method": {"name": "r²SCAN+rVV10 supercell at one k-point, searched from several starting structures in PBEsol, corrected for its size, and set against HSE06's band edges", "program": "VASP 6.6.1, with our DFT code for the band edges and the permittivity, and pydefect 0.10.1 for the correction", "known_error": "Twenty donors' levels were 0.15 eV from measured ones on average, but the seven deeper than 0.1 eV were 0.4 off and the worst 1.4; formation energies were 0.5 eV off for Schottky and Frenkel pairs, nearly all in halides, and a like calculation of neutral oxygen vacancies was 0.8 eV off."}, "notes": ["Charges from +1 to −1 were calculated, in a supercell of 50 atoms whose images lie 10.1 Å apart. There, at one mean-value k-point, away from Γ, VASP relaxed eight defect structures with PBEsol, and then, with r²SCAN+rVV10, the best at each charge that the defect held. A relaxation stops, often at its first step in the second functional, once it is predicted to gain under 4 meV more in the first or 8 meV in the second, and that gain is counted. One that runs out of steps may have up to 50 meV left. The size correction (after Kumagai and Oba) uses a static permittivity of 9 to 21 by axis.", "A DX centre isn't ruled out, since the search has missed that deep state of charge −1 in other such donors. Only the nearest neighbours are listed, so longer bonds may be left out.", "The remaining notes are on the crystal's structure and ground state.", "Without spin–orbit coupling, a narrow gap in r²SCAN+rVV10 of a compound of Sb, Te, Hg or Tl can be too wide as well as too narrow.", "With spin–orbit coupling a gap in r²SCAN+rVV10 is usually too narrow, so it needn't be nearer the real one than the gap without."], "values": {"host_band_gap_eV": 0.95, "stable_charges": [1, 0], "further_charges_may_be_stable": true, "transition_levels": [{"charges": "+1/0", "above_valence_band_eV": 0.94, "below_conduction_band_eV": 0.02, "kind": "shallow donor"}], "formation_energy_with_fermi_level_at_valence_band_top_eV": {"+1": -0.25, "0": 0.69}, "formation_energy_with_fermi_level_in_mid_gap_eV": 0.23, "growth_for_these_energies": {"favours_the_defect": "most", "chemical_potentials_from_elements_at_0_K_eV": {"Br": -1.11, "Te": -0.26}, "in_equilibrium_with": ["elemental Si", "solid InBr₃ from the Materials Project"]}}, "structure": {"cell": {"a": 7.076, "c": 7.212}, "sites": [["In", "2c", "1/3", "2/3", 0], ["Si", "2e", 0, 0, 0.1602], ["Te", "6k", 0.3389, 0, 0.2627]], "relaxed_in": "r²SCAN+rVV10", "starting_structure": "a calculated one from the Materials Project"}, "ground_state": {"method": "r²SCAN+rVV10", "program": "our DFT code", "energy_above_hull_meV_per_atom": 0, "magnetic_order": "none"}, "notes_on_the_results": {"notes": ["Aligned by the mean electrostatic potential, HSE06's valence-band top lies 0.20 eV below r²SCAN+rVV10's, and its conduction-band bottom 0.11 eV above r²SCAN+rVV10's, whose gap is 0.64 eV with the supercell's settings. These values leave out spin–orbit coupling, which narrows the ground state's gap by 0.10 eV. Unless it is said below, a deep level stays put while those edges move, so its depth changes by that edge's shift.", "The level (+1/0) is shallow: no deeper state of its electron was found by a search that began in PBEsol, and a hydrogen-like model with a calculated band mass of 0.31 free-electron masses binds it by roughly 0.016 eV.", "At a charge of +1, it has 1 Si at 2.30 Å, where Te had 1 Si at 2.51 Å and 2 In at 3.01 Å, and lies 0.3 Å off the site.", "Br₂ is taken as no richer than at 1000 K and 1 bar, and all else is at 0 K. With the Fermi level less than 0.25 eV above the valence-band top its energy is below zero, so it would form until it had pushed the Fermi level back."]}, "run_times": {"this_property": ["Our DFT code, r²SCAN single point, 2 runs (10 atoms): 5 s (4×4×4 k-mesh) and 7 s (150 k-points) on 4 vCPUs (AMD EPYC).", "Our DFT code, r²SCAN single point with band energies (10 atoms, 81 k-points, bands at 66 k-points): 5 s on 16 vCPUs (AMD EPYC).", "Our DFT code, r²SCAN single point with band energies, 4 runs (10 atoms): from 6 s (4×4×4 k-mesh, bands at 4 k-points) to 8 s (81 k-points, bands at 33 k-points) on 4 vCPUs (AMD EPYC), summing to 29 s.", "Our DFT code, HSE06 single point with band energies (10 atoms, 4×4×4 k-mesh, bands at 3 k-points): 86 s on 16 vCPUs (AMD EPYC).", "Our DFT code, r²SCAN DFPT Γ-point phonons, permittivity and Born charges with their ground state (10 atoms, 81 k-points, 192-point k-mesh for the density and further k-points of its own for the field's response): 76 s on 16 vCPUs (AMD EPYC).", "pydefect, finite-size charge corrections, 7 runs: 3 to 4 s each on 4 vCPUs (AMD EPYC), summing to 22 s.", "Its runs, timed or not, include those on the perfect crystal, and any on an element, but not those behind its hull of competing phases."]}}